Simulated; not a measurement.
{"material": "β-Al₁.₂₅In₀.₂₅Ga₀.₅O₃/β-AlGaO₃ on β-Ga₂O₃(010)", "family": "junctions of β-Ga₂O₃'s alloys", "design": {"substrate": "beta-Ga2O3", "face": "010", "first": "beta-Al1.25In0.25Ga0.5O3", "second": "beta-AlGaO3"}, "junction": "β-Al₁.₂₅In₀.₂₅Ga₀.₅O₃/β-AlGaO₃ on β-Ga₂O₃(010)", "structure": "β-gallia", "substrate": "β-Ga₂O₃", "face": "(010)", "method": {"program": "dft", "version": "0.2.0 for most permittivities and relaxations of superlattices", "settings": "PAW at 520 eV. Each layer is relaxed in r²SCAN as a strained bulk crystal. Its band edges are those of a dielectric-dependent hybrid, which is PBE0 with its share of exact exchange set once to the inverse of the layer's electronic permittivity in r²SCAN. r²SCAN adds the shifts from a finer k-mesh and from spin–orbit coupling. The potentials at the atoms of an r²SCAN superlattice line up the two layers, whose middles are held while the interfaces relax, and the barriers are the mean of its two interfaces'."}, "check_against_measurements": {"summary": "The barrier for electrons was compared with 10 measured junctions of β-(Al,Ga)₂O₃ on β-Ga₂O₃ (Bhuiyan et al., 2020, 2021 and 2023; Wakabayashi et al., 2018), each a valence offset from photoemission plus measured gaps, with up to 52% Al, which was rounded to eighths. Its mean error was 0.07 eV in a value and 0.12 eV in a change between two junctions, but nine of the ten come from one laboratory and are uncertain by 0.15 to 0.2 eV, and four are on (100), which isn't offered here since its calculated value depends by up to 0.2 eV on where the alloy's cell is cut. The barrier for holes, on which the type of alignment rests, failed its check, and the face's effect, alloys with In or more Al, other substrates and the gaps are unchecked.", "properties": {"barrier for electrons": {"bar": "met", "least_change_taken_as_resolved": "0.2 eV"}}, "failed": {"barrier for holes": "an error in a change of 0.133 eV, against a bar of 0.06 and 0.125 for predicting no change"}}, "warnings": "An alloy is one small ordered cell, the interfaces are undoped, and the atoms don't vibrate. Whether a layer could be grown, or would relax its strain, separate or take another structure, is untested.", "definitions": "The barrier for electrons is the second layer's conduction edge less the first's, and that for holes is the first's valence edge less the second's. Of the four methods, the last is the result, and the only one that the check against measurements speaks of. The substrate only sets the lattice in the plane. Strain is positive under tension, against a lattice that in an alloy is interpolated linearly between calculated ones.", "barriers_from_the_first_layer_into_the_second_eV": {"r²SCAN": {"electrons": 0.281, "holes": -0.101}, "HSE06": {"electrons": 0.32, "holes": -0.09}, "dielectric-dependent hybrid": {"electrons": 0.315, "holes": -0.118}, "that hybrid with spin–orbit coupling": {"electrons": 0.315, "holes": -0.118}}, "calculated_alignment": "staggered (type II)", "layers": [{"material": "β-Al₁.₂₅In₀.₂₅Ga₀.₅O₃", "is_an_ordered_model_of_an_alloy": true, "strains_along_the_cell_vectors_in_the_plane_percent": [1.15, 0.8], "principal_strains_in_the_plane_percent": [0.55, 1.26], "strain_along_the_growth_percent": -0.57, "mean_bonds_A": {"In–O": 2.133, "Al–O": 1.956, "Al–O in tetrahedra": 1.788, "Ga–O in tetrahedra": 1.842}, "electronic_permittivity_r2scan": 3.31, "share_of_exact_exchange": 0.302, "orbitals_of_the_edges_r2scan": {"valence": {"O 2p": 0.978, "Al 3p": 0.013}, "conduction": {"O 2s": 0.274, "O 2p": 0.115, "In 5s": 0.183, "In 5p": 0.007, "Al 3s": 0.153, "Al 3p": 0.016, "Ga 4s": 0.248}}, "gap_eV": {"r²SCAN": 3.557, "HSE06": 4.651, "dielectric-dependent hybrid": 5.918, "that hybrid with spin–orbit coupling": 5.919}, "structure_before_relaxing_A": {"symbols": ["O", "O", "O", "O", "O", "O", "O", "O", "O", "O", "O", "O", "In", "Al", "Al", "Al", "Al", "Al", "Ga", "Ga"], "cell": [[5.809, 0.0, 0.0], [-2.925066, 11.899769, 0.0], [0.0, 0.0, 2.988865]], "positions": [[0.156354, 1.963462, 0.0], [2.764431, 2.05866, 0.0], [0.04208, 5.902285, 0.0], [2.841854, 5.997484, 0.0], [0.119503, 9.841109, 0.0], [2.72758, 9.936307, 0.0], [4.304387, 0.047599, 1.494432], [1.582036, 3.891225, 1.494432], [4.190113, 3.986423, 1.494432], [-1.306179, 7.913346, 1.494432], [1.301898, 8.008545, 1.494432], [-1.420453, 11.85217, 1.494432], [2.990452, 4.045922, 0.0], [-0.106518, 7.853848, 0.0], [1.356015, 1.903963, 1.494432], [1.527919, 9.995806, 1.494432], [4.354899, 1.070979, 0.0], [-1.470965, 10.82879, 0.0], [-0.008432, 4.878905, 1.494432], [2.892366, 7.020864, 1.494432]]}, "structure_after_relaxing_A": {"symbols": ["O", "O", "O", "O", "O", "O", "O", "O", "O", "O", "O", "O", "In", "Al", "Al", "Al", "Al", "Al", "Ga", "Ga"], "cell": [[5.809, 0.0, 0.0], [-2.925066, 11.899769, 0.0], [0.0, 0.0, 2.987773]], "positions": [[0.133352, 1.700759, 0.0], [2.716427, 1.838043, 0.0], [0.10988, 6.065597, -0.0], [2.877985, 6.17653, -0.0], [0.094466, 9.885419, 0.0], [2.68972, 10.014821, 0.0], [4.275379, 0.016334, 1.493887], [1.431247, 3.733743, 1.493887], [4.381359, 3.947038, 1.493887], [-1.205162, 7.995172, 1.493887], [1.296515, 8.153105, 1.493887], [-1.458646, 11.726856, 1.493887], [2.957136, 4.036182, 0.0], [-0.040671, 7.960462, -0.0], [1.29331, 1.702451, 1.493887], [1.490793, 10.069649, 1.493887], [4.317387, 0.966297, 0.0], [-1.501552, 10.782545, 0.0], [0.045787, 4.989192, 1.493887], [2.934628, 7.237497, 1.493887]]}}, {"material": "β-AlGaO₃", "is_an_ordered_model_of_an_alloy": true, "strains_along_the_cell_vectors_in_the_plane_percent": [1.66, 1.85], "principal_strains_in_the_plane_percent": [1.64, 1.93], "strain_along_the_growth_percent": -1.58, "mean_bonds_A": {"Al–O": 1.942, "Ga–O in tetrahedra": 1.854}, "electronic_permittivity_r2scan": 3.37, "share_of_exact_exchange": 0.297, "orbitals_of_the_edges_r2scan": {"valence": {"O 2p": 0.981, "Ga 4p": 0.008}, "conduction": {"O 2s": 0.3, "O 2p": 0.061, "Al 3s": 0.198, "Ga 4s": 0.422, "Ga 4p": 0.018}}, "gap_eV": {"r²SCAN": 3.737, "HSE06": 4.881, "dielectric-dependent hybrid": 6.115, "that hybrid with spin–orbit coupling": 6.116}, "structure_before_relaxing_A": {"symbols": ["O", "O", "O", "O", "O", "O", "O", "O", "O", "O", "O", "O", "Al", "Al", "Al", "Al", "Ga", "Ga", "Ga", "Ga"], "cell": [[5.809, 0.0, 0.0], [-2.925066, 11.899769, 0.0], [0.0, 0.0, 2.942612]], "positions": [[0.156354, 1.963462, 0.0], [2.764431, 2.05866, 0.0], [0.04208, 5.902285, 0.0], [2.841854, 5.997484, 0.0], [0.119503, 9.841109, 0.0], [2.72758, 9.936307, 0.0], [4.304387, 0.047599, 1.471306], [1.582036, 3.891225, 1.471306], [4.190113, 3.986423, 1.471306], [-1.306179, 7.913346, 1.471306], [1.301898, 8.008545, 1.471306], [-1.420453, 11.85217, 1.471306], [2.990452, 4.045922, 0.0], [-0.106518, 7.853848, 0.0], [1.356015, 1.903963, 1.471306], [1.527919, 9.995806, 1.471306], [4.354899, 1.070979, 0.0], [-1.470965, 10.82879, 0.0], [-0.008432, 4.878905, 1.471306], [2.892366, 7.020864, 1.471306]]}, "structure_after_relaxing_A": {"symbols": ["O", "O", "O", "O", "O", "O", "O", "O", "O", "O", "O", "O", "Al", "Al", "Al", "Al", "Ga", "Ga", "Ga", "Ga"], "cell": [[5.809, 0.0, 0.0], [-2.925066, 11.899769, 0.0], [0.0, 0.0, 2.927117]], "positions": [[0.203395, 1.934882, 0.0], [2.757639, 2.091436, -0.0], [0.047462, 5.9645, 0.0], [2.836473, 5.935269, 0.0], [0.126295, 9.808333, 0.0], [2.680539, 9.964887, 0.0], [4.299005, -0.014615, 1.463558], [1.588828, 3.858448, 1.463558], [4.143072, 4.015002, 1.463558], [-1.259138, 7.884767, 1.463558], [1.295106, 8.041321, 1.463558], [-1.415071, 11.914385, 1.463558], [2.954693, 4.054115, 0.0], [-0.070759, 7.845654, -0.0], [1.391774, 1.89577, 1.463558], [1.49216, 10.003999, 1.463558], [4.36664, 1.090225, 0.0], [-1.482705, 10.809544, 0.0], [-0.020172, 4.85966, 1.463558], [2.904107, 7.040109, 1.463558]]}}], "superlattice": {"thicknesses_A": {"β-Al₁.₂₅In₀.₂₅Ga₀.₅O₃": 10.5, "β-AlGaO₃": 10.2}, "atoms_held": [2, 5, 9, 12, 16, 19, 22, 25, 29, 32, 36, 39, 44, 47, 50, 53, 58, 61, 64, 67, 71, 74, 78, 81, 85, 88, 93, 96, 100, 103, 107, 110, 113, 116, 121, 124, 127, 130, 135, 138], "structure_before_relaxing_A": {"symbols": ["O", "O", "O", "O", "O", "O", "O", "O", "O", "O", "O", "O", "O", "O", "O", "O", "O", "O", "O", "O", "O", "O", "O", "O", "O", "O", "O", "O", "O", "O", "O", "O", "O", "O", "O", "O", "O", "O", "O", "O", "O", "O", "In", "In", "In", "In", "Al", "Al", "Al", "Al", "Al", "Al", "Al", "Al", "Al", "Al", "Al", "Al", "Al", "Al", "Al", "Al", "Al", "Ga", "Ga", "Ga", "Ga", "Ga", "Ga", "Ga", "O", "O", "O", "O", "O", "O", "O", "O", "O", "O", "O", "O", "O", "O", "O", "O", "O", "O", "O", "O", "O", "O", "O", "O", "O", "O", "O", "O", "O", "O", "O", "O", "O", "O", "O", "O", "O", "O", "O", "O", "O", "O", "Al", "Al", "Al", "Al", "Al", "Al", "Al", "Al", "Al", "Al", "Al", "Al", "Al", "Al", "Ga", "Ga", "Ga", "Ga", "Ga", "Ga", "Ga", "Ga", "Ga", "Ga", "Ga", "Ga", "Ga", "Ga"], "cell": [[5.809, 0.0, 0.0], [-2.925066, 11.899769, 0.0], [0.0, 0.0, 20.702115]], "positions": [[0.133352, 1.700759, -0.0], [0.133352, 1.700759, 2.987773], [0.133352, 1.700759, 5.975546], [0.133352, 1.700759, 8.963319], [2.716427, 1.838043, 2.987773], [2.716427, 1.838043, 5.975546], [2.716427, 1.838043, 8.963319], [0.10988, 6.065597, -0.0], [0.10988, 6.065597, 2.987773], [0.10988, 6.065597, 5.975546], [0.10988, 6.065597, 8.963319], [2.877985, 6.17653, 2.987773], [2.877985, 6.17653, 5.975546], [2.877985, 6.17653, 8.963319], [0.094466, 9.885419, -0.0], [0.094466, 9.885419, 2.987773], [0.094466, 9.885419, 5.975546], [0.094466, 9.885419, 8.963319], [2.68972, 10.014821, 2.987773], [2.68972, 10.014821, 5.975546], [2.68972, 10.014821, 8.963319], [4.275379, 0.016334, 1.493887], [4.275379, 0.016334, 4.48166], [4.275379, 0.016334, 7.469433], [1.431247, 3.733743, 1.493887], [1.431247, 3.733743, 4.48166], [1.431247, 3.733743, 7.469433], [1.431247, 3.733743, 10.457206], [4.381359, 3.947038, 1.493887], [4.381359, 3.947038, 4.48166], [4.381359, 3.947038, 7.469433], [-1.205162, 7.995172, 1.493887], [-1.205162, 7.995172, 4.48166], [-1.205162, 7.995172, 7.469433], [-1.205162, 7.995172, 10.457206], [1.296515, 8.153105, 1.493887], [1.296515, 8.153105, 4.48166], [1.296515, 8.153105, 7.469433], [-1.458646, 11.726856, 1.493887], [-1.458646, 11.726856, 4.48166], [-1.458646, 11.726856, 7.469433], [-1.458646, 11.726856, 10.457206], [2.957136, 4.036182, -0.0], [2.957136, 4.036182, 2.987773], [2.957136, 4.036182, 5.975546], [2.957136, 4.036182, 8.963319], [-0.040671, 7.960462, 2.987773], [-0.040671, 7.960462, 5.975546], [-0.040671, 7.960462, 8.963319], [1.29331, 1.702451, 1.493887], [1.29331, 1.702451, 4.48166], [1.29331, 1.702451, 7.469433], [1.490793, 10.069649, 1.493887], [1.490793, 10.069649, 4.48166], [1.490793, 10.069649, 7.469433], [1.490793, 10.069649, 10.457206], [4.317387, 0.966297, -0.0], [4.317387, 0.966297, 2.987773], [4.317387, 0.966297, 5.975546], [4.317387, 0.966297, 8.963319], [-1.501552, 10.782545, 2.987773], [-1.501552, 10.782545, 5.975546], [-1.501552, 10.782545, 8.963319], [0.045787, 4.989192, 1.493887], [0.045787, 4.989192, 4.48166], [0.045787, 4.989192, 7.469433], [2.934628, 7.237497, 1.493887], [2.934628, 7.237497, 4.48166], [2.934628, 7.237497, 7.469433], [2.934628, 7.237497, 10.457206], [0.203395, 1.934882, 11.920764], [0.203395, 1.934882, 14.847881], [0.203395, 1.934882, 17.774998], [2.757639, 2.091436, 11.920764], [2.757639, 2.091436, 14.847881], [2.757639, 2.091436, 17.774998], [2.757639, 2.091436, 0.0], [0.047462, 5.9645, 11.920764], [0.047462, 5.9645, 14.847881], [0.047462, 5.9645, 17.774998], [2.836473, 5.935269, 11.920764], [2.836473, 5.935269, 14.847881], [2.836473, 5.935269, 17.774998], [2.836473, 5.935269, 0.0], [0.126295, 9.808333, 11.920764], [0.126295, 9.808333, 14.847881], [0.126295, 9.808333, 17.774998], [2.680539, 9.964887, 11.920764], [2.680539, 9.964887, 14.847881], [2.680539, 9.964887, 17.774998], [2.680539, 9.964887, 0.0], [1.373939, 11.885154, 10.457205], [1.373939, 11.885154, 13.384322], [1.373939, 11.885154, 16.311439], [1.373939, 11.885154, 19.238556], [1.588828, 3.858448, 13.384322], [1.588828, 3.858448, 16.311439], [1.588828, 3.858448, 19.238556], [4.143072, 4.015002, 10.457205], [4.143072, 4.015002, 13.384322], [4.143072, 4.015002, 16.311439], [4.143072, 4.015002, 19.238556], [-1.259138, 7.884767, 13.384322], [-1.259138, 7.884767, 16.311439], [-1.259138, 7.884767, 19.238556], [1.295106, 8.041321, 10.457205], [1.295106, 8.041321, 13.384322], [1.295106, 8.041321, 16.311439], [1.295106, 8.041321, 19.238556], [1.509995, 0.014616, 13.384322], [1.509995, 0.014616, 16.311439], [1.509995, 0.014616, 19.238556], [2.954693, 4.054115, 11.920764], [2.954693, 4.054115, 14.847881], [2.954693, 4.054115, 17.774998], [-0.070759, 7.845654, 11.920764], [-0.070759, 7.845654, 14.847881], [-0.070759, 7.845654, 17.774998], [-0.070759, 7.845654, 0.0], [1.391774, 1.89577, 10.457205], [1.391774, 1.89577, 13.384322], [1.391774, 1.89577, 16.311439], [1.391774, 1.89577, 19.238556], [1.49216, 10.003999, 13.384322], [1.49216, 10.003999, 16.311439], [1.49216, 10.003999, 19.238556], [4.36664, 1.090225, 11.920764], [4.36664, 1.090225, 14.847881], [4.36664, 1.090225, 17.774998], [-1.482705, 10.809544, 11.920764], [-1.482705, 10.809544, 14.847881], [-1.482705, 10.809544, 17.774998], [-1.482705, 10.809544, 0.0], [-0.020172, 4.85966, 10.457205], [-0.020172, 4.85966, 13.384322], [-0.020172, 4.85966, 16.311439], [-0.020172, 4.85966, 19.238556], [2.904107, 7.040109, 13.384322], [2.904107, 7.040109, 16.311439], [2.904107, 7.040109, 19.238556]]}, "structure_after_relaxing_A": {"symbols": ["O", "O", "O", "O", "O", "O", "O", "O", "O", "O", "O", "O", "O", "O", "O", "O", "O", "O", "O", "O", "O", "O", "O", "O", "O", "O", "O", "O", "O", "O", "O", "O", "O", "O", "O", "O", "O", "O", "O", "O", "O", "O", "In", "In", "In", "In", "Al", "Al", "Al", "Al", "Al", "Al", "Al", "Al", "Al", "Al", "Al", "Al", "Al", "Al", "Al", "Al", "Al", "Ga", "Ga", "Ga", "Ga", "Ga", "Ga", "Ga", "O", "O", "O", "O", "O", "O", "O", "O", "O", "O", "O", "O", "O", "O", "O", "O", "O", "O", "O", "O", "O", "O", "O", "O", "O", "O", "O", "O", "O", "O", "O", "O", "O", "O", "O", "O", "O", "O", "O", "O", "O", "O", "Al", "Al", "Al", "Al", "Al", "Al", "Al", "Al", "Al", "Al", "Al", "Al", "Al", "Al", "Ga", "Ga", "Ga", "Ga", "Ga", "Ga", "Ga", "Ga", "Ga", "Ga", "Ga", "Ga", "Ga", "Ga"], "cell": [[5.809, 0.0, 0.0], [-2.925066, 11.899769, 0.0], [0.0, 0.0, 20.702115]], "positions": [[0.133048, 1.779097, 0.02144], [0.12329, 1.730109, 3.004644], [0.133352, 1.700759, 5.975546], [0.13247, 1.77741, 8.955077], [2.717604, 1.851499, 3.006032], [2.716427, 1.838043, 5.975546], [2.73293, 1.87245, 8.959069], [0.074706, 6.006007, -0.005352], [0.108809, 6.056074, 2.988592], [0.10988, 6.065597, 5.975546], [0.070977, 6.008213, 8.98174], [2.882968, 6.171544, 2.999806], [2.877985, 6.17653, 5.975546], [2.858172, 6.15933, 8.925819], [0.133601, 9.837348, 0.011572], [0.094637, 9.883924, 2.987784], [0.094466, 9.885419, 5.975546], [0.086291, 9.863363, 8.969823], [2.692626, 10.002136, 2.996171], [2.68972, 10.014821, 5.975546], [2.699243, 10.004807, 8.944057], [4.285281, 0.016279, 1.514223], [4.275379, 0.016334, 4.48166], [4.279813, 0.016223, 7.46543], [1.452226, 3.737489, 1.486345], [1.431247, 3.733743, 4.48166], [1.450003, 3.736925, 7.485064], [1.516856, 3.799768, 10.569571], [4.388815, 3.924947, 1.476312], [4.381359, 3.947038, 4.48166], [4.3777, 3.937072, 7.490639], [-1.201433, 7.98298, 1.504797], [-1.205162, 7.995172, 4.48166], [-1.203407, 7.985381, 7.467827], [-1.238066, 7.937544, 10.450788], [1.286436, 8.128487, 1.522726], [1.296515, 8.153105, 4.48166], [1.289197, 8.145589, 7.464924], [-1.457678, 11.785591, 1.567173], [-1.458646, 11.726856, 4.48166], [-1.45722, 11.74328, 7.460288], [-1.439662, 11.816091, 10.376765], [2.988087, 4.053909, -0.040183], [2.967118, 4.042426, 2.979593], [2.957136, 4.036182, 5.975546], [2.985277, 4.054298, 9.019466], [-0.036971, 7.948098, 2.991505], [-0.040671, 7.960462, 5.975546], [-0.056144, 7.918199, 8.969578], [1.294534, 1.749605, 1.520661], [1.29331, 1.702451, 4.48166], [1.301208, 1.729577, 7.457818], [1.479245, 10.055403, 1.519278], [1.490793, 10.069649, 4.48166], [1.490443, 10.061842, 7.466429], [1.487748, 10.035189, 10.421457], [4.333103, 0.992657, 0.042818], [4.315883, 0.979124, 3.000411], [4.317387, 0.966297, 5.975546], [4.333468, 0.991573, 8.936825], [-1.502541, 10.77447, 3.006198], [-1.501552, 10.782545, 5.975546], [-1.496818, 10.787392, 8.941234], [0.054322, 4.968353, 1.505075], [0.045787, 4.989192, 4.48166], [0.051526, 4.973511, 7.463378], [2.934006, 7.245492, 1.515047], [2.934628, 7.237497, 4.48166], [2.931758, 7.242831, 7.461615], [2.913253, 7.134918, 10.466195], [0.20905, 1.845236, 11.910857], [0.203395, 1.934882, 14.847881], [0.201363, 1.871801, 17.76923], [2.749102, 2.057742, 11.92396], [2.757639, 2.091436, 14.847881], [2.7491, 2.066074, 17.768785], [2.733561, 1.8737, 0.021967], [0.071127, 6.018479, 11.93876], [0.047462, 5.9645, 14.847881], [0.073995, 6.011439, 17.745124], [2.836292, 5.955028, 11.889042], [2.836473, 5.935269, 14.847881], [2.83919, 5.954572, 17.801657], [2.860406, 6.157118, 0.056281], [0.127841, 9.824009, 11.924898], [0.126295, 9.808333, 14.847881], [0.129972, 9.822328, 17.762114], [2.665425, 9.969632, 11.901466], [2.680539, 9.964887, 14.847881], [2.672044, 9.960903, 17.782841], [2.662624, 9.9553, 0.036656], [1.360631, 11.896612, 10.38926], [1.371967, 11.882927, 13.380526], [1.373939, 11.885154, 16.311439], [1.369577, 11.892335, 19.295356], [1.583866, 3.85774, 13.390234], [1.588828, 3.858448, 16.311439], [1.518305, 3.804269, 19.118863], [4.257131, 3.985813, 10.666299], [4.143296, 4.026356, 13.418573], [4.143072, 4.015002, 16.311439], [4.260818, 3.98353, 19.029204], [-1.264918, 7.895219, 13.3847], [-1.259138, 7.884767, 16.311439], [-1.234127, 7.936489, 19.236614], [1.291374, 8.095895, 10.43232], [1.298401, 8.050617, 13.383482], [1.295106, 8.041321, 16.311439], [1.290677, 8.08217, 19.239972], [1.512674, -0.006186, 13.372477], [1.509995, 0.014616, 16.311439], [1.492539, -0.044655, 19.249758], [2.946901, 4.035077, 11.985692], [2.954693, 4.054115, 14.847881], [2.948903, 4.038501, 17.716114], [-0.065067, 7.887162, 11.925993], [-0.070759, 7.845654, 14.847881], [-0.059738, 7.876343, 17.764033], [-0.049567, 7.905191, 0.008654], [1.342545, 1.793559, 10.422265], [1.387144, 1.866734, 13.375255], [1.391774, 1.89577, 16.311439], [1.340779, 1.81356, 19.252215], [1.490386, 10.01189, 13.382352], [1.49216, 10.003999, 16.311439], [1.484161, 10.028067, 19.25186], [4.350499, 1.061409, 11.893512], [4.36664, 1.090225, 14.847881], [4.351445, 1.069735, 17.795211], [-1.492268, 10.79674, 11.899766], [-1.482705, 10.809544, 14.847881], [-1.489775, 10.797115, 17.764555], [-1.49707, 10.784635, 0.034239], [0.013494, 4.919917, 10.480759], [-0.02286, 4.873898, 13.377755], [-0.020172, 4.85966, 16.311439], [0.013264, 4.918621, 19.200988], [2.902158, 7.039793, 13.378732], [2.904107, 7.040109, 16.311439], [2.917443, 7.135904, 19.219726]]}}, "run_times": ["r²SCAN relaxation of a strained layer in the DFT code (20 atoms): 37 s on 16 vCPUs (AMD EPYC).", "r²SCAN bands and permittivity of a strained layer in the DFT code (20 atoms): 96 s on 16 vCPUs (AMD EPYC).", "r²SCAN, HSE06, dielectric-dependent hybrid and spin–orbit levels of a strained layer in the DFT code (20 atoms): 104 s on 16 vCPUs (AMD EPYC).", "r²SCAN relaxation of a strained layer in the DFT code (20 atoms): 23 s on 16 vCPUs (AMD EPYC).", "r²SCAN bands and permittivity of a strained layer in the DFT code (20 atoms): 193 s on 16 vCPUs (AMD EPYC).", "r²SCAN, HSE06, dielectric-dependent hybrid and spin–orbit levels of a strained layer in the DFT code (20 atoms): 45 s on 16 vCPUs (AMD EPYC).", "r²SCAN relaxation of the superlattice (140 atoms): 99 s on 16 vCPUs (AMD EPYC)."]}